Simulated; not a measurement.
{"material": "amorphous SiO₂/largely crystalline HfO₂ with an oxide layer of 50% Ag and 50% V", "family": "dipole layers between amorphous silica and largely crystalline hafnia", "design": {"dopant": "Ag", "codopant": "V", "share": 50}, "added_cations_1e14_per_cm2": {"Ag": 3.63, "V": 3.63}, "method": "Learned potentials made this structure. NEP89 quenched the two films, and PET-MAD relaxed them, and then, with every mass set to 25 u, melted the middle of the stack at 5000 K, held it at 3200 K for 4.5 ps, cooled it to 1400 K in 9 ps and then to 100 K, and relaxed it. r²SCAN at 500 eV (PAW, Γ point, dipole correction) then relaxed it for up to 12 steps, towards 0.12 eV/Å. Atoms tagged 0 stayed where the potentials put them, and those tagged 2 moved as one body. The undoped stacks' and crystalline oxides' values were calculated beforehand in the DFT code, with the same PAW files. A threshold shift is the vacuum step of a blank, which is the same stack with a layer of HfO₂, less this stack's.", "check_against_measurements": "This method missed its check: for six elements, differences between mean shifts were 0.32 V off, where 0.25 was allowed and predicting no change gives 0.44. That supports a large change's direction, and not its size. The other quantities are unchecked. No measured shift was compared for Ag. No measured shift was compared for V.", "limits": "There is no silicon channel, gate metal or fixed charge, and the layer was put at the interface by hand. The potentials have no explicit long-range electrostatics. PET-MAD's energies favour large dipoles more than r²SCAN's do, so it probably exaggerates differences between layers. The slab's free faces can set its gap. The melt's height is fixed by an assumed volume for each oxide, which the added thickness mostly repeats.", "note": "This is one small glass. Its step scatters from glass to glass by 0.6 to 1.2 V, depending on the layer, so only the mean of many is a prediction. A state's shares are as the DFT code divides it among the atoms, and another division would give other shares.", "zero_of_the_shifts": "The blank only adds HfO₂ to HfO₂, which should shift nothing, yet its vacuum step lies 0.26 ± 0.05 V from that of the stack with no layer, for an unknown cause. So the zero of these shifts is unsure by about that much, and those from the blank were mostly more negative than the measured ones.", "threshold_shift_of_all_cells_V": {"mean": -0.588, "standard_error": 0.077, "cells": 123, "mean_from_the_stack_with_no_layer": -0.32}, "r2SCAN": {"vacuum_step_hafnia_less_silica_eV": -1.795, "slab_gap_eV": 1.172, "highest_filled_state_shares": {"Si": 0.02, "O": 0.51, "Hf": 0.0, "V": 0.0, "Ag": 0.46}, "lowest_empty_state_shares": {"Si": 0.0, "O": 0.25, "Hf": 0.04, "V": 0.69, "Ag": 0.02}, "threshold_shift_V": 0.251, "largest_force_left_eV_per_angstrom": 0.102, "dopants": {"Ag": {"effective_coordination_number": 3.01, "oxygen_bond_angstrom": 2.304, "share_of_its_oxygens_on_Si": 0.58, "share_of_its_oxygens_on_Hf": 0.42}, "V": {"effective_coordination_number": 3.92, "oxygen_bond_angstrom": 1.738, "share_of_its_oxygens_on_Si": 0.24, "share_of_its_oxygens_on_Hf": 0.59}}, "Si_O_Si_bridges": 43, "oxygens_on_one_Si": 10, "O_O_bonds": 0}, "structure_from_the_learned_potentials": {"cell_angstrom": [10.5, 10.5, 29.0], "elements": "Si O Si Si Si O O O O Si O O Si O O O O O Si O O Si O O Si Si O Si O Si O O O O Si O O Si O Si O O O Si Si O Si Si Si O Si O O O Si O O O O O O O O Si O O O O O Si O O Hf O Hf O O O O O O Hf O O O Hf Hf O Hf O O Hf Hf Hf O O Hf O Hf O O Hf Hf Hf O Hf O O O Hf O O Hf Hf Hf O O O O O O Hf O O Hf O O O O O O O O O O Hf O O Hf Hf O O O O O O O O V O V Ag Ag O V O O O O Ag O V Ag O", "tags": "00001001110001000001110011011001110110111000011011000011100110111100100022121212221221212222211121112112212222112212212112211122222111111211111111111111111111111111", "positions_angstrom": [[8.664, 9.329, 6.171], [10.185, 8.838, 6.11], [7.684, 6.596, 6.024], [7.259, 2.282, 8.45], [9.348, 8.279, 10.875], [2.057, 10.131, 6.092], [5.978, 1.662, 7.656], [2.61, 5.235, 11.767], [5.114, 4.252, 12.6], [2.848, 2.4, 8.967], [9.453, 3.037, 5.177], [3.985, 9.291, 7.567], [4.941, 5.082, 6.197], [9.412, 9.873, 10.561], [10.035, 4.465, 7.426], [1.264, 8.725, 8.156], [8.048, 9.364, 7.691], [1.68, 3.224, 8.224], [7.469, 8.053, 8.491], [4.518, 6.852, 12.635], [3.163, 7.669, 9.45], [1.722, 9.662, 12.438], [6.226, 5.941, 5.681], [8.746, 0.332, 5.561], [5.255, 4.42, 9.145], [4.252, 5.447, 11.868], [8.416, 2.32, 7.335], [9.093, 0.929, 10.532], [4.201, 3.211, 9.19], [5.539, 1.998, 6.111], [4.389, 0.881, 5.84], [9.023, 6.516, 14.574], [10.351, 5.463, 12.465], [7.849, 1.333, 9.604], [3.386, 0.126, 6.882], [2.555, 1.95, 10.503], [0.672, 4.869, 9.949], [2.026, 5.938, 6.045], [8.691, 1.505, 11.997], [6.383, 3.886, 13.566], [6.741, 3.71, 9.08], [6.88, 1.986, 5.188], [7.811, 8.13, 5.423], [4.512, 8.522, 8.869], [0.859, 4.606, 8.34], [0.012, 1.652, 10.252], [1.192, 1.863, 11.359], [1.22, 8.806, 6.534], [1.036, 4.792, 11.552], [4.965, 5.423, 10.383], [9.922, 4.499, 5.798], [8.8, 5.603, 5.402], [1.813, 5.718, 7.646], [5.887, 7.891, 8.35], [9.288, 5.153, 13.695], [0.947, 3.263, 12.102], [0.262, 7.617, 10.304], [4.932, 5.23, 7.801], [3.539, 5.602, 5.579], [1.821, 9.484, 10.798], [1.41, 0.784, 12.535], [0.9, 5.006, 5.281], [5.038, 9.44, 10.07], [1.651, 8.316, 9.669], [8.055, 7.823, 9.966], [6.736, 10.185, 12.741], [4.967, 3.49, 5.887], [1.839, 7.519, 5.792], [6.617, 2.263, 13.566], [8.409, 1.913, 5.764], [7.998, 6.759, 7.639], [3.024, 1.074, 8.125], [6.265, 5.256, 22.297], [7.377, 3.506, 22.006], [9.34, 8.591, 14.3], [10.098, 0.004, 21.809], [0.837, 6.498, 17.889], [7.708, 1.757, 23.82], [0.709, 1.749, 20.155], [4.899, 1.754, 23.772], [10.097, 3.499, 21.805], [3.601, 0.003, 23.395], [2.988, 7.185, 18.992], [2.129, 0.003, 22.003], [7.378, 0.008, 22.007], [5.52, 5.328, 16.532], [1.013, 1.753, 22.286], [4.603, 9.262, 15.122], [1.015, 8.754, 22.288], [2.457, 8.754, 23.818], [2.456, 1.756, 23.812], [8.853, 3.504, 23.393], [1.015, 5.252, 22.287], [0.016, 3.591, 19.612], [10.459, 8.118, 15.977], [7.838, 10.292, 19.228], [6.266, 8.758, 22.295], [6.116, 5.105, 20.097], [9.995, 6.76, 19.708], [3.614, 4.984, 19.708], [4.849, 0.006, 21.812], [4.825, 6.829, 19.672], [4.714, 3.296, 19.658], [8.852, 0.006, 23.395], [7.71, 5.255, 23.823], [0.757, 8.74, 17.673], [10.151, 1.754, 23.765], [4.899, 5.255, 23.771], [2.127, 7.004, 22.004], [6.263, 1.757, 22.296], [10.438, 0.084, 17.789], [8.888, 0.254, 14.353], [3.602, 7.003, 23.396], [3.599, 3.504, 23.395], [9.483, 6.026, 16.615], [10.096, 7.002, 21.805], [4.899, 8.753, 23.768], [9.015, 7.324, 18.088], [2.456, 5.253, 23.817], [0.917, 5.371, 20.209], [6.179, 1.93, 20.213], [8.855, 7.004, 23.396], [7.709, 8.76, 23.822], [8.816, 2.414, 19.246], [5.958, 0.015, 19.532], [5.379, 10.164, 17.589], [4.848, 7.004, 21.812], [10.151, 5.252, 23.762], [4.848, 3.504, 21.813], [2.128, 3.505, 22.0], [10.151, 8.749, 23.764], [1.693, 3.849, 18.346], [0.217, 8.774, 19.752], [5.758, 8.645, 20.185], [9.668, 4.354, 17.826], [9.675, 0.412, 19.59], [5.74, 3.689, 18.009], [7.377, 7.007, 22.012], [7.718, 4.151, 18.723], [5.977, 8.478, 16.32], [0.578, 8.977, 13.294], [7.544, 5.328, 17.009], [7.827, 4.586, 13.163], [3.245, 1.492, 16.377], [3.971, 1.355, 19.005], [5.312, 6.88, 15.244], [3.455, 5.328, 17.051], [8.802, 5.158, 20.056], [7.667, 0.889, 13.267], [2.545, 9.669, 17.592], [2.412, 5.503, 18.358], [0.995, 2.04, 17.088], [9.97, 2.174, 14.666], [2.67, 7.333, 14.774], [3.691, 0.444, 17.515], [3.2, 9.245, 12.969], [9.907, 4.299, 14.938], [5.895, 4.16, 15.053], [8.826, 8.034, 12.372], [6.162, 8.202, 11.657], [5.644, 7.076, 17.846], [3.941, 7.962, 14.094], [4.323, 0.415, 11.464], [7.675, 8.666, 15.501]]}, "structure_after_r2SCAN": {"cell_angstrom": [10.5, 10.5, 29.0], "elements": "Si O Si Si Si O O O O Si O O Si O O O O O Si O O Si O O Si Si O Si O Si O O O O Si O O Si O Si O O O Si Si O Si Si Si O Si O O O Si O O O O O O O O Si O O O O O Si O O Hf O Hf O O O O O O Hf O O O Hf Hf O Hf O O Hf Hf Hf O O Hf O Hf O O Hf Hf Hf O Hf O O O Hf O O Hf Hf Hf O O O O O O Hf O O Hf O O O O O O O O O O Hf O O Hf Hf O O O O O O O O V O V Ag Ag O V O O O O Ag O V Ag O", "tags": "00001001110001000001110011011001110110111000011011000011100110111100100022121212221221212222211121112112212222112212212112211122222111111211111111111111111111111111", "positions_angstrom": [[8.664, 9.329, 6.171], [10.185, 8.838, 6.11], [7.684, 6.596, 6.024], [7.259, 2.282, 8.45], [9.379, 8.296, 10.828], [2.057, 10.131, 6.092], [5.978, 1.662, 7.656], [2.627, 5.244, 11.719], [5.125, 4.294, 12.565], [2.859, 2.409, 8.956], [9.453, 3.037, 5.177], [3.985, 9.291, 7.567], [4.941, 5.082, 6.197], [9.458, 9.875, 10.454], [10.035, 4.465, 7.426], [1.264, 8.725, 8.156], [8.048, 9.364, 7.691], [1.68, 3.224, 8.224], [7.469, 8.053, 8.491], [4.507, 6.89, 12.564], [3.171, 7.664, 9.448], [1.754, 9.716, 12.375], [6.226, 5.941, 5.681], [8.746, 0.332, 5.561], [5.267, 4.417, 9.131], [4.261, 5.473, 11.817], [8.416, 2.32, 7.335], [9.129, 0.928, 10.487], [4.223, 3.203, 9.172], [5.539, 1.998, 6.111], [4.389, 0.881, 5.84], [9.027, 6.57, 14.478], [10.385, 5.533, 12.414], [7.854, 1.343, 9.608], [3.386, 0.126, 6.882], [2.568, 1.996, 10.498], [0.658, 4.888, 9.931], [2.026, 5.938, 6.045], [8.76, 1.449, 11.98], [6.431, 3.906, 13.46], [6.755, 3.715, 9.076], [6.88, 1.986, 5.188], [7.811, 8.13, 5.423], [4.512, 8.522, 8.869], [0.859, 4.606, 8.34], [0.034, 1.679, 10.216], [1.198, 1.904, 11.339], [1.22, 8.806, 6.534], [1.05, 4.818, 11.518], [4.986, 5.441, 10.35], [9.922, 4.499, 5.798], [8.8, 5.603, 5.402], [1.813, 5.718, 7.646], [5.887, 7.891, 8.35], [9.299, 5.208, 13.603], [0.932, 3.3, 12.081], [0.3, 7.619, 10.31], [4.932, 5.23, 7.801], [3.539, 5.602, 5.579], [1.837, 9.534, 10.742], [1.437, 0.826, 12.505], [0.9, 5.006, 5.281], [5.039, 9.432, 10.077], [1.672, 8.33, 9.658], [8.079, 7.811, 9.952], [6.792, 10.165, 12.697], [4.967, 3.49, 5.887], [1.839, 7.519, 5.792], [6.622, 2.281, 13.421], [8.409, 1.913, 5.764], [7.998, 6.759, 7.639], [3.024, 1.074, 8.125], [6.374, 5.336, 22.117], [7.486, 3.587, 21.826], [9.39, 8.646, 14.226], [10.207, 0.084, 21.629], [0.936, 6.564, 17.749], [7.817, 1.838, 23.64], [0.842, 1.824, 19.975], [5.008, 1.834, 23.592], [10.206, 3.58, 21.625], [3.71, 0.084, 23.216], [3.094, 7.275, 18.822], [2.238, 0.083, 21.824], [7.488, 0.089, 21.827], [5.614, 5.389, 16.408], [1.123, 1.834, 22.106], [4.625, 9.323, 15.032], [1.124, 8.834, 22.108], [2.566, 8.835, 23.638], [2.565, 1.836, 23.632], [8.962, 3.584, 23.214], [1.124, 5.333, 22.107], [0.132, 3.663, 19.429], [10.537, 8.151, 15.865], [7.981, 10.37, 19.066], [6.375, 8.838, 22.115], [6.226, 5.191, 19.932], [10.103, 6.837, 19.545], [3.728, 5.084, 19.552], [4.958, 0.087, 21.632], [4.934, 6.908, 19.513], [4.773, 3.357, 19.488], [8.962, 0.086, 23.215], [7.819, 5.335, 23.643], [0.91, 8.796, 17.518], [10.26, 1.835, 23.585], [5.009, 5.335, 23.591], [2.236, 7.084, 21.825], [6.372, 1.837, 22.116], [10.581, 0.132, 17.61], [8.896, 0.317, 14.357], [3.711, 7.083, 23.217], [3.708, 3.584, 23.216], [9.549, 6.082, 16.488], [10.205, 7.083, 21.625], [5.008, 8.834, 23.588], [9.099, 7.388, 17.958], [2.565, 5.334, 23.637], [1.038, 5.444, 20.032], [6.268, 2.02, 20.02], [8.964, 7.084, 23.216], [7.818, 8.84, 23.642], [8.937, 2.462, 19.088], [6.11, 0.09, 19.351], [5.514, 10.255, 17.428], [4.957, 7.084, 21.632], [10.26, 5.332, 23.582], [4.957, 3.584, 21.633], [2.237, 3.586, 21.82], [10.26, 8.829, 23.584], [1.819, 3.907, 18.188], [0.36, 8.849, 19.591], [5.895, 8.725, 20.007], [9.768, 4.397, 17.664], [9.825, 0.482, 19.405], [5.81, 3.77, 17.86], [7.486, 7.088, 21.832], [7.808, 4.196, 18.6], [6.022, 8.538, 16.186], [0.609, 9.022, 13.218], [7.627, 5.399, 16.911], [7.867, 4.608, 13.04], [3.41, 1.544, 16.127], [4.028, 1.468, 18.788], [5.38, 6.935, 15.109], [3.534, 5.411, 16.895], [8.923, 5.211, 19.889], [7.687, 0.894, 13.227], [2.682, 9.768, 17.411], [2.513, 5.589, 18.214], [1.187, 2.103, 16.917], [9.77, 2.265, 14.78], [2.7, 7.383, 14.714], [3.83, 0.532, 17.303], [3.232, 9.294, 12.9], [9.925, 4.364, 14.854], [6.036, 4.19, 14.97], [8.846, 8.09, 12.324], [6.222, 8.194, 11.659], [5.729, 7.133, 17.696], [3.96, 8.012, 14.008], [4.406, 0.488, 11.402], [7.73, 8.742, 15.417]]}, "run_times": ["melt and quench of 2 cells with the learned potential PET-MAD, 64 runs (164 atoms): 2,254 to 5,257 s each on 4 vCPUs (AMD EPYC, Intel Xeon).", "r²SCAN relaxation, 126 runs (164 atoms): 85 to 1,202 s each on 16 vCPUs (AMD EPYC, Intel Xeon).", "HSE06 single point, 4 runs (164 atoms): 884 to 1,703 s each on 16 vCPUs (Intel Xeon)."]}